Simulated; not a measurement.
{"formula": "Na3Ce2NpTe6", "space_group": "C2/m", "property": "refractive index and optical absorption", "method": {"name": "r²SCAN+rVV10 by independent particles, moved to HSE06's gap, without excitons, local fields, phonons or spin–orbit coupling", "program": "dft", "known_error": "We have no test on magnets, and in our tests on 54 other crystals with direct gaps over 1.2 eV, it missed the refractive index measured below the gap by 3% on average."}, "notes": ["Spin–orbit coupling, which is left out, splits a partly filled f shell, and may change the gap and this spectrum markedly.", "The onsets share the error of HSE06's gap. We have no test on such magnets, and in our tests on four magnetic dioxides of actinides HSE06 missed the measured gap by 0.3 eV on average.", "Coordinates of k are in the reciprocal axes of the conventional cell.", "The remaining notes are on the crystal's structure and ground state.", "r²SCAN leaves the 4f electron of trivalent Ce at the Fermi level, which can make an insulator a metal. A partly filled 4f shell has several states in r²SCAN, and a calculation can end in one that is up to 0.1 eV per atom above the lowest.", "A partly filled 5f shell has several states in r²SCAN, and a calculation can end in one that is up to 0.1 eV per atom above the lowest, with another gap and another ranking of the magnetic orders.", "The ground state's moments on neptunium are the spins alone, without the orbital moments that spin–orbit coupling brings. The real moments on neptunium, and their order, may be quite different, or they may vanish.", "r²SCAN+rVV10 can choose the wrong magnetic order, or give one to a crystal that really has none."], "caution": "Some of these results are doubtful; see the notes after them.", "structure": {"cell": {"a": 7.889, "b": 13.68, "c": 7.847, "beta": 109.63}, "sites": [["Na", "2a", 0, 0, 0], ["Na", "4g", 0, 0.3326, 0], ["Ce", "4h", 0, 0.1667, 0.5], ["Np", "2d", 0, 0.5, 0.5], ["Te", "4i", 0.2507, 0, 0.743], ["Te", "8j", 0.246, 0.3346, 0.7429]], "relaxed_in": "r²SCAN+rVV10", "starting_structure": "a calculated one from the Alexandria database"}, "values": {"refractive_index_at_long_wavelengths": 2.5, "electronic_permittivity": 6.23, "refractive_index_at_589_nm": 2.76, "refractive_index_at_589_nm_by_polarisation": {"perpendicular to the ab plane": 2.55, "along a": 2.82, "along b": 2.89}, "birefringence_at_long_wavelengths": 0.194, "birefringence_at_589_nm": 0.337, "abbe_number": null, "onset_of_direct_absorption_at_1_per_μm_eV": 2.06, "onset_above_band_gap_eV": 0.46, "onset_of_direct_absorption_at_10_per_μm_eV": 2.57, "direct_absorption_at_589_nm_per_μm": 1.3, "efficiency_of_an_ideal_solar_cell_0.5_μm_thick_by_direct_absorption_percent": 13.0}, "ground_state": {"method": "r²SCAN+rVV10", "program": "dft", "energy_above_hull_meV_per_atom": 0, "magnetic_order": "ferromagnetic", "kind_of_order_is_decided_in_this_method": false}, "notes_on_the_results": {"notes": ["Every transition is moved up by 1.08 eV, which makes the least direct gap 1.95 eV, as in HSE06. The band gap in HSE06 is 1.60 eV, and without phonons nothing is absorbed between the two.", "The transition across r²SCAN+rVV10's least direct gap, at the zone-boundary point k = (0, 1, 0), is weak: its Kane energy 2|p|²/m is 0.02 eV, as a mean over polarisations. That is summed over the 2 transitions within about 0.03 eV of the lowest. The first transition at that point whose mean Kane energy is 1 eV or more lies 1.65 eV higher.", "Some polarisation reaches 1 per μm at 2.03 eV, and at 2.46 eV all of them do, a spread of 0.43 eV. The first polarisation lies along b and the last at 42° from c, 90° apart. In between, the strongest absorption falls back to 0.55 per μm, at 2.34 eV.", "Up to 9 eV, the mean ε₂, smoothed by 0.1 eV, has peaks of 2.6 at 2.7 eV, 8.7 at 4.1 eV and 10 at 6.7 eV.", "Light of 589 nm lies above the direct gap, so the index there is the real part of a complex one, which we haven't tested and which can change fast with the wavelength. The mean index rises by 0.4263 from 656 to 486 nm, for an Abbe number of 4.1, which doesn't count, since the crystal absorbs at or near those wavelengths.", "Sunlight (AM1.5G) offers 25.6 mA/cm² above the band gap of 1.60 eV, of which a film 500 nm thick on a mirror, with no reflection at its front, absorbs 11.0 by direct transitions. With only the radiative loss of a perfect absorber with that gap, a film's efficiency would be 13.0%. With so indirect a gap a real film also absorbs with a phonon's help, as silicon does, and could be far more efficient. That is as uncertain as the absorption near the edge.", "The shift exceeds the gap that it corrects, so the strength of the absorption near the edge is uncertain. Where that absorption is strong, the index is uncertain too, even at long wavelengths. In a magnet one shift for all transitions is crude, and those within an ion's own shell, which colour many such crystals, are missing. With Np, spin–orbit coupling could lower the edge by anything from almost nothing to about 1.2 eV, and no value from this spectrum is corrected for that. If p, d or f levels of Np and Te form a band edge, spin–orbit coupling mixes them, which can brighten a weak or forbidden transition, though not one that parity forbids, and can shrink the spread between polarisations. r²SCAN+rVV10 misplaces the f levels of Ce and Np, so the transitions from or to them are unreliable.", "The remaining notes are on the crystal's structure and ground state.", "The magnetic order is undecided, since the lowest states are too close to rank with confidence.", "The gap depends on the order: in r²SCAN+rVV10 and on the same k-points, another state, with opposed spins and no net moment, has a gap that is 0.10 eV wider.", "Beside the open 4f shell of trivalent Ce, the gap in r²SCAN+rVV10 usually opens at the 4f levels, and one of this size was typically a third of HSE06's in our tests."]}, "run_times": {"this_property": ["HSE06 single point with band energies, 2 runs (12 atoms, 3×3×3 k-mesh, bands at 6 k-points, spin-polarised): 7.1 to 15 min each on 16 vCPUs (Intel Xeon).", "PBEsol+U single point, 2 runs (12 atoms, 8 k-points, spin-polarised): 34 s to 6.3 min each on 4 vCPUs (Intel Xeon).", "PBEsol+U search for the lowest filling of the orbitals (12 atoms, 8 k-points, spin-polarised, light settings): 3.7 min on 4 vCPUs (Intel Xeon).", "r²SCAN+rVV10 single point with independent-particle optics, 2 runs (12 atoms, 96 k-points, spin-polarised): 13 min (1 k-point for the optics, 57 empty bands) and 27 min (105 empty bands, k·p interpolation between the k-points) on 16 vCPUs (Intel Xeon).", "Together these used 17 vCPU-hours."]}}